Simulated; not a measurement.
{"material": "amorphous SiO₂/largely crystalline HfO₂ with an oxide layer of 50% Ce and 50% Dy", "family": "dipole layers between amorphous silica and largely crystalline hafnia", "design": {"dopant": "Ce", "codopant": "Dy", "share": 50}, "added_cations_1e14_per_cm2": {"Ce": 3.63, "Dy": 3.63}, "method": "Learned potentials made this structure. NEP89 quenched the two films, and PET-MAD relaxed them, and then, with every mass set to 25 u, melted the middle of the stack at 5000 K, held it at 3200 K for 4.5 ps, cooled it to 1400 K in 9 ps and then to 100 K, and relaxed it. r²SCAN in our DFT code at 500 eV (PAW, Γ point, dipole correction) then relaxed it for up to 12 steps, towards 0.12 eV/Å. Atoms tagged 0 stayed where the potentials put them, and those tagged 2 moved as one body. The undoped stacks' and crystalline oxides' values were calculated beforehand in our DFT code, with the same PAW files. A threshold shift is the vacuum step of a blank, which is the same stack with a layer of HfO₂, less this stack's. The learned potential is poor for open 4f shells, so it melted Y in place of Dy, and only the DFT relaxation tells the two apart. There Dy is trivalent, with its 4f electrons held in the core, so their levels are left out of the gap.", "check_against_measurements": "This method missed its check: for six elements, differences between mean shifts were 0.32 V off, where 0.25 was allowed and predicting no change gives 0.44. That supports a large change's direction, and not its size. The other quantities are unchecked. No measured shift was compared for Ce. Measured with Dy alone, in other stacks: about −0.25 V from a 1 nm cap, of which an unknown share reached the interface (Van Elshocht et al., Journal of Vacuum Science and Technology B 27, 209, 2009).", "limits": "There is no silicon channel, gate metal or fixed charge, and the layer was put at the interface by hand. The potentials have no explicit long-range electrostatics. PET-MAD's energies favour large dipoles more than r²SCAN's do, so it probably exaggerates differences between layers. The slab's free faces can set its gap. The melt's height is fixed by an assumed volume for each oxide, which the added thickness mostly repeats.", "note": "This is one small glass. Its step scatters from glass to glass by 0.6 to 1.2 V, depending on the layer, so only the mean of many is a prediction. A state's shares are as our DFT code divides it among the atoms, and another division would give other shares.", "caution": "Some of these results are doubtful; see the notes after them.", "zero_of_the_shifts": "The blank only adds HfO₂ to HfO₂, which should shift nothing, yet its vacuum step lies 0.26 ± 0.05 V from that of the stack with no layer, for an unknown cause. So the zero of these shifts is unsure by about that much, and those from the blank were mostly more negative than the measured ones.", "threshold_shift_of_all_cells_V": {"mean": -0.493, "standard_error": 0.064, "cells": 121, "mean_from_the_stack_with_no_layer": -0.224}, "r2SCAN": {"vacuum_step_hafnia_less_silica_eV": -2.421, "slab_gap_eV": 1.088, "highest_filled_state_shares": {"O": 0.95, "Si": 0.04, "Hf": 0.0, "Dy": 0.01, "Ce": 0.0}, "lowest_empty_state_shares": {"O": 0.06, "Si": 0.0, "Hf": 0.0, "Dy": 0.0, "Ce": 0.94}, "threshold_shift_V": 0.813, "largest_force_left_eV_per_angstrom": 0.56, "dopants": {"Ce": {"effective_coordination_number": 5.29, "oxygen_bond_angstrom": 2.237, "share_of_its_oxygens_on_Si": 0.21, "share_of_its_oxygens_on_Hf": 0.63}, "Dy": {"effective_coordination_number": 5.89, "oxygen_bond_angstrom": 2.301, "share_of_its_oxygens_on_Si": 0.4, "share_of_its_oxygens_on_Hf": 0.5}}, "Si_O_Si_bridges": 43, "oxygens_on_one_Si": 10, "O_O_bonds": 0}, "structure_from_the_learned_potentials": {"cell_angstrom": [10.5, 10.5, 29.0], "elements": "O O O Si O Si O Si O O O Si Si O Si O Si O O Si O O O Si Si O O O Si Si O Si O Si O Si O Si O Si O O Si O Si O O O O Si O O O O O O O O O O Si O Si O Si O O O O O Si O Hf Hf O Hf O O O O O O Hf O Hf Hf O Hf O Hf O O O O O Hf Hf Hf O O Hf O Hf O O O O Hf Hf O O O Hf O O O Hf O O Hf O O O Hf O O O O O O Hf O Hf O O O Hf O O Hf O O Hf O O O Dy O Dy O Dy O O O Ce Ce Ce Dy O O O O O O O Ce", "tags": "1110100110100011111010010000001110010101011001001011010100111100100011102221121221221211112211121112121211212121221211222122212121112122121212211111111111111111111111", "positions_angstrom": [[2.466, 5.884, 9.762], [3.562, 1.93, 11.606], [4.681, 0.446, 9.749], [3.048, 6.274, 8.329], [5.769, 5.899, 9.746], [3.704, 4.766, 5.864], [3.866, 1.414, 7.374], [4.383, 0.532, 11.339], [3.667, 9.644, 11.717], [5.513, 8.206, 5.249], [9.661, 5.516, 12.386], [8.765, 9.824, 6.182], [5.03, 0.634, 8.191], [2.208, 0.648, 5.425], [2.102, 9.248, 11.513], [7.659, 10.041, 10.967], [5.625, 7.233, 8.872], [9.052, 0.344, 16.266], [8.537, 1.633, 9.69], [8.962, 6.721, 6.373], [10.34, 4.289, 16.648], [8.94, 5.704, 7.652], [10.147, 10.12, 5.337], [5.708, 9.81, 13.517], [7.987, 1.631, 8.168], [7.657, 6.452, 5.402], [0.04, 3.918, 8.81], [5.44, 9.821, 7.299], [5.764, 9.775, 5.692], [8.961, 4.293, 8.449], [5.533, 0.593, 12.497], [7.035, 8.592, 11.169], [0.971, 1.461, 9.1], [3.611, 1.467, 5.774], [2.461, 5.691, 5.261], [8.227, 6.246, 12.435], [8.666, 0.412, 7.371], [0.042, 0.382, 13.167], [1.766, 6.825, 7.507], [0.875, 10.339, 8.984], [6.324, 6.992, 7.446], [7.917, 4.39, 9.705], [3.76, 3.44, 10.839], [6.371, 1.542, 8.241], [6.106, 6.777, 5.841], [9.54, 0.89, 11.995], [8.414, 3.063, 7.519], [5.112, 5.533, 5.438], [1.93, 9.562, 9.912], [1.471, 6.856, 5.898], [6.222, 8.399, 9.791], [9.948, 9.944, 9.685], [4.819, 0.511, 5.097], [7.005, 5.221, 12.006], [8.879, 8.308, 6.778], [5.379, 3.566, 10.573], [3.632, 4.993, 7.484], [3.628, 3.132, 5.451], [1.684, 7.811, 12.002], [0.856, 3.294, 11.248], [8.968, 0.371, 10.592], [8.177, 7.468, 11.361], [1.202, 9.896, 5.844], [1.726, 8.403, 5.364], [6.543, 4.726, 10.516], [1.096, 9.805, 7.448], [4.09, 7.516, 8.527], [7.354, 10.024, 5.365], [1.408, 10.461, 12.393], [2.772, 3.254, 9.542], [1.126, 2.988, 9.687], [10.402, 6.494, 5.631], [4.156, 9.3, 23.469], [9.412, 9.296, 23.481], [5.302, 0.547, 23.903], [5.791, 0.504, 18.488], [7.085, 9.323, 18.163], [0.376, 2.295, 22.084], [1.893, 9.182, 17.99], [5.628, 5.799, 22.084], [5.298, 4.05, 23.898], [7.031, 7.55, 20.249], [4.152, 5.797, 23.468], [8.158, 2.296, 21.898], [0.519, 3.851, 18.421], [1.493, 0.547, 22.366], [2.05, 2.475, 17.936], [3.041, 9.337, 19.729], [4.428, 9.457, 14.426], [2.961, 5.818, 19.754], [0.379, 9.297, 22.086], [8.153, 5.799, 21.897], [7.366, 0.544, 20.108], [1.705, 3.934, 20.22], [7.07, 2.342, 18.167], [1.488, 7.546, 22.362], [8.145, 5.78, 19.816], [5.562, 4.038, 18.43], [1.681, 7.624, 20.192], [2.862, 0.552, 23.842], [3.433, 9.022, 16.091], [0.055, 7.542, 23.896], [8.372, 9.128, 19.704], [5.298, 7.548, 23.9], [4.945, 7.408, 16.201], [1.838, 0.569, 20.182], [8.116, 0.548, 23.86], [8.329, 2.431, 19.741], [4.153, 2.297, 23.471], [4.405, 9.459, 17.947], [2.901, 5.794, 21.88], [6.927, 5.624, 18.223], [1.49, 4.045, 22.364], [2.907, 9.308, 21.881], [0.376, 1.618, 14.131], [5.633, 9.3, 22.089], [3.077, 2.24, 19.836], [4.196, 4.091, 19.977], [2.859, 4.049, 23.837], [9.41, 2.293, 23.481], [0.373, 5.794, 22.081], [2.992, 3.348, 15.135], [8.113, 7.548, 23.854], [6.744, 4.048, 22.38], [0.055, 4.044, 23.899], [9.967, 2.02, 18.676], [2.906, 2.295, 21.88], [4.511, 2.188, 18.401], [2.859, 7.549, 23.832], [7.004, 10.196, 14.471], [0.542, 7.662, 18.12], [3.232, 4.4, 12.025], [9.408, 5.794, 23.48], [4.172, 7.551, 19.827], [8.112, 4.047, 23.854], [8.162, 9.305, 21.898], [3.7, 2.102, 16.456], [0.06, 0.544, 23.901], [2.314, 7.406, 16.029], [6.748, 0.549, 22.384], [6.963, 3.981, 20.249], [5.632, 2.298, 22.09], [6.743, 7.548, 22.381], [1.183, 4.893, 13.908], [4.147, 5.654, 18.047], [6.17, 8.566, 12.545], [0.548, 0.542, 17.413], [5.083, 3.829, 16.504], [1.385, 5.722, 11.594], [9.981, 9.553, 18.684], [1.957, 2.852, 13.221], [8.2, 6.765, 14.014], [8.24, 3.421, 14.887], [5.48, 0.98, 16.446], [8.615, 8.771, 15.244], [9.836, 5.053, 14.741], [5.623, 7.486, 18.161], [3.53, 5.551, 15.891], [2.571, 0.429, 16.131], [9.949, 9.548, 13.899], [9.887, 7.554, 16.462], [4.43, 0.406, 20.034], [9.451, 4.266, 19.659], [1.433, 5.772, 18.343], [9.433, 7.226, 19.358], [7.522, 1.773, 15.672]]}, "structure_after_r2SCAN": {"cell_angstrom": [10.5, 10.5, 29.0], "elements": "O O O Si O Si O Si O O O Si Si O Si O Si O O Si O O O Si Si O O O Si Si O Si O Si O Si O Si O Si O O Si O Si O O O O Si O O O O O O O O O O Si O Si O Si O O O O O Si O Hf Hf O Hf O O O O O O Hf O Hf Hf O Hf O Hf O O O O O Hf Hf Hf O O Hf O Hf O O O O Hf Hf O O O Hf O O O Hf O O Hf O O O Hf O O O O O O Hf O Hf O O O Hf O O Hf O O Hf O O O Dy O Dy O Dy O O O Ce Ce Ce Dy O O O O O O O Ce", "tags": "1110100110100011111010010000001110010101011001001011010100111100100011102221121221221211112211121112121211212121221211222122212121112122121212211111111111111111111111", "positions_angstrom": [[2.488, 5.847, 9.76], [3.652, 1.861, 11.599], [4.721, 0.396, 9.744], [3.048, 6.274, 8.329], [5.754, 5.943, 9.779], [3.704, 4.766, 5.864], [3.866, 1.414, 7.374], [4.443, 0.448, 11.322], [3.699, 9.573, 11.669], [5.513, 8.206, 5.249], [9.719, 5.453, 12.253], [8.765, 9.824, 6.182], [5.03, 0.634, 8.191], [2.208, 0.648, 5.425], [2.151, 9.194, 11.413], [7.715, 9.966, 10.958], [5.624, 7.232, 8.833], [8.933, 0.066, 15.793], [8.553, 1.6, 9.721], [8.962, 6.721, 6.373], [10.164, 3.625, 16.24], [8.94, 5.704, 7.652], [10.147, 10.12, 5.337], [5.833, 9.391, 13.215], [7.987, 1.631, 8.168], [7.657, 6.452, 5.402], [0.04, 3.918, 8.81], [5.44, 9.821, 7.299], [5.764, 9.775, 5.692], [8.961, 4.293, 8.449], [5.6, 0.383, 12.489], [7.172, 8.474, 10.904], [0.983, 1.449, 9.038], [3.611, 1.467, 5.774], [2.461, 5.691, 5.261], [8.274, 6.182, 12.252], [8.666, 0.412, 7.371], [0.15, 0.129, 13.198], [1.766, 6.825, 7.507], [0.908, 10.33, 8.966], [6.324, 6.992, 7.446], [7.9, 4.378, 9.675], [3.785, 3.38, 10.817], [6.371, 1.542, 8.241], [6.106, 6.777, 5.841], [9.523, 0.695, 12.145], [8.414, 3.063, 7.519], [5.112, 5.533, 5.438], [1.999, 9.529, 9.831], [1.471, 6.856, 5.898], [6.4, 8.433, 9.519], [10.026, 9.942, 9.755], [4.819, 0.511, 5.097], [7.029, 5.168, 11.94], [8.879, 8.308, 6.778], [5.382, 3.545, 10.511], [3.632, 4.993, 7.484], [3.628, 3.132, 5.451], [1.694, 7.789, 11.969], [0.82, 3.194, 11.195], [9.004, 0.34, 10.631], [8.324, 7.36, 11.126], [1.202, 9.896, 5.844], [1.726, 8.403, 5.364], [6.524, 4.716, 10.46], [1.096, 9.805, 7.448], [4.09, 7.516, 8.527], [7.354, 10.024, 5.365], [1.454, 10.467, 12.243], [2.774, 3.207, 9.546], [1.125, 2.962, 9.628], [10.402, 6.494, 5.631], [4.44, 8.534, 22.732], [9.697, 8.529, 22.744], [5.587, -0.219, 23.166], [6.058, -0.241, 17.773], [7.298, 8.501, 17.36], [0.661, 1.529, 21.348], [2.072, 8.687, 17.387], [5.912, 5.033, 21.347], [5.583, 3.284, 23.161], [7.295, 6.803, 19.481], [4.436, 5.03, 22.731], [8.443, 1.529, 21.161], [0.753, 3.126, 17.764], [1.778, -0.219, 21.63], [2.283, 1.769, 17.254], [3.308, 8.607, 19.024], [4.623, 8.878, 14.098], [3.272, 5.006, 18.995], [0.664, 8.531, 21.349], [8.438, 5.032, 21.16], [7.66, -0.257, 19.348], [1.983, 3.226, 19.511], [7.318, 1.596, 17.526], [1.773, 6.78, 21.626], [8.453, 5.059, 19.072], [5.902, 3.255, 17.766], [1.951, 6.853, 19.396], [3.147, -0.214, 23.105], [3.444, 8.434, 15.594], [0.34, 6.775, 23.159], [8.623, 8.334, 18.921], [5.582, 6.781, 23.163], [4.689, 6.645, 15.535], [2.114, -0.183, 19.525], [8.401, -0.219, 23.123], [8.625, 1.672, 19.035], [4.437, 1.53, 22.734], [4.631, 8.702, 17.285], [3.186, 5.027, 21.142], [7.226, 4.878, 17.468], [1.774, 3.279, 21.627], [3.192, 8.542, 21.144], [0.512, 1.296, 14.269], [5.918, 8.534, 21.352], [3.311, 1.485, 19.122], [4.495, 3.325, 19.316], [3.143, 3.282, 23.1], [9.695, 1.526, 22.744], [0.658, 5.028, 21.344], [3.189, 2.89, 14.766], [8.398, 6.782, 23.117], [7.028, 3.282, 21.643], [0.34, 3.278, 23.162], [10.282, 1.261, 18.048], [3.19, 1.529, 21.143], [4.76, 1.46, 17.73], [3.144, 6.783, 23.095], [7.246, 9.616, 14.014], [0.837, 7.004, 17.343], [3.226, 4.31, 12.01], [9.692, 5.027, 22.743], [4.437, 6.738, 19.016], [8.397, 3.28, 23.117], [8.447, 8.539, 21.161], [3.952, 1.436, 15.832], [0.344, -0.222, 23.164], [2.054, 6.945, 15.625], [7.032, -0.218, 21.646], [7.238, 3.258, 19.516], [5.917, 1.531, 21.353], [7.027, 6.782, 21.644], [1.27, 4.608, 13.862], [4.471, 4.741, 17.297], [6.123, 8.261, 12.1], [0.656, 0.031, 16.422], [5.723, 2.806, 15.77], [1.444, 5.669, 11.587], [10.03, 8.771, 17.539], [1.89, 2.59, 13.038], [8.14, 6.686, 13.808], [8.287, 3.141, 14.248], [5.67, 0.2, 15.816], [8.718, 8.468, 15.156], [9.707, 4.792, 14.538], [5.797, 6.655, 17.307], [3.108, 5.027, 15.368], [2.756, -0.14, 15.413], [10.414, 9.279, 14.077], [9.869, 6.6, 15.963], [4.706, -0.339, 19.322], [9.735, 3.51, 19.062], [1.818, 4.988, 17.457], [9.757, 6.535, 18.74], [7.437, 1.491, 14.972]]}, "notes_on_the_results": {"known_limit": "Where our DFT code holds a lanthanide's 4f shell in the core, it uses pslibrary's PAW files with an added f projector. That projector was set by agreement with VASP, so a repeat in VASP isn't wholly independent. "}, "run_times": ["melt and quench of 2 cells with the learned potential PET-MAD, 64 runs (166 atoms): 2,069 to 6,482 s each on 4 vCPUs (AMD EPYC, Intel Xeon).", "r²SCAN relaxation in our DFT code, 128 runs (166 atoms): 449 to 12,205 s each on 16 vCPUs (AMD EPYC, Intel Xeon).", "HSE06 single point in our DFT code, 3 runs (166 atoms): 586 to 864 s each on 16 vCPUs (AMD EPYC, Intel Xeon)."]}